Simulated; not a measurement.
{"formula": "Ge", "space_group": "Fd-3m", "property": "a dopant's or impurity's charge states, levels and formation energy", "of": {"defect": "interstitial Mn"}, "series": ["Guests between the atoms in Ge (Fd-3m)", "Mn between the atoms in different crystals"], "results": {"r²SCAN": {"method": {"name": "r²SCAN supercell at one k-point, searched from several starting structures in PBEsol, corrected for its size, and set against HSE06's band edges, with the energies of the states that are stable or nearly so from a larger supercell of 128 atoms", "program": "VASP 6.6.1 for the supercells and the alignment of the band edges, and our DFT code for the host's permittivities, gap in HSE06 and competing phases, with our own scripts for the search, the relaxations and the size correction", "known_error": "As it's run here, against 10 measured levels of interstitials (all in Si or Ge), this method was 0.08 eV off on average, or 7% of the gap (18% at worst), where guessing mid-gap is 27% off. Any that it didn't find in the gap (2) count as at its edge. That passed our mark. For impurities of all sorts it missed our pass mark in Ge, since it lacked over a fifth of the levels and it often mistook the change from one guest to another: 29 levels were 24% of the gap off on average, and mostly too high. The tests of the method as it's run here weren't blind: the calculation, and our rules for which values count, were refined after results on those cases had been seen, though nothing was fitted to them. Formation energies were checked only for 8 interstitial 3d metals in Si, and were 0.43 eV (16%) from measured ones on average, and mostly too low.", "formation_energies": "They are VASP's, all lowered by 0.04 eV, which is our DFT code's difference from it on single points at a charge of +1, each with its own elements. That is because VASP's PAW files here are lighter."}, "values": {"host_band_gap_in_HSE06_eV": 0.76, "stable_charges": [2, 1, 0], "transition_levels": [{"charges": "+2/+1", "above_valence_band_eV": 0.28, "below_conduction_band_eV": 0.48}, {"charges": "+1/0", "above_valence_band_eV": 0.71, "below_conduction_band_eV": 0.04}], "formation_energy_with_fermi_level_at_valence_band_top_eV": {"+2": 1.81, "+1": 2.1, "0": 2.81, "-1": 4.23}, "formation_energy_with_fermi_level_in_mid_gap_eV": 2.48, "growth_for_these_energies": {"favours_the_defect": "most", "chemical_potentials_from_elements_at_0_K_eV": {"Mn": -0.45}, "in_equilibrium_with": ["solid Mn₅Ge₃ from the Materials Project"]}, "unpaired_electrons": {"+2": 5, "+1": 4, "0": 3}, "capture_of_a_carrier": {"charge_before": 2, "captures": "electron", "zero_phonon_line_eV": 0.48, "relaxation_energy_eV": 0.08, "mean_phonon_energy_meV": 23, "huang_rhys_factor": 3.6, "classical_barrier_to_nonradiative_capture_eV": 0.48, "emission_peak_if_radiative_eV": 0.4, "emission_width_at_300_K_eV": 0.16}}, "bader_charges": {"method": "Bader's partition of r²SCAN's density in our DFT code, on VASP's structures and spins, in units of e. They are usually much smaller than formal charges.", "by_the_cell's_charge": {"+2": {"guest": 0.88, "nearest_neighbours": [{"element": "Ge", "count": 10, "mean_charge": -0.08, "in_the_perfect_crystal": 0.0}]}, "+1": {"guest": 0.69, "nearest_neighbours": [{"element": "Ge", "count": 10, "mean_charge": -0.08, "in_the_perfect_crystal": 0.0}]}, "0": {"guest": 0.58, "nearest_neighbours": [{"element": "Ge", "count": 9, "mean_charge": -0.09, "in_the_perfect_crystal": 0.0}]}}}, "second_code": {"method": "Our DFT code repeated the stable states in r²SCAN as single points on VASP's structures and spins, with its own PAW files and its own energies of the elements. It then searched each for a lower electronic state, with the spin free and the atoms held. The structures, the band edges, any change in a larger supercell and any hydrogen-like estimate are taken from the first calculation, so those aren't checked.", "levels_above_valence_band": {"(+2/+1)": {"VASP_eV": 0.28, "dft_eV": 0.28, "difference_as_percent_of_the_gap": -0.5}, "(+1/0)": {"VASP_eV": 0.71, "dft_eV": 0.71, "difference_as_percent_of_the_gap": -0.4}}, "formation_energy_from_the_elements_in_mid_gap": {"VASP_eV": 2.07, "dft_eV": 2.03, "difference_as_percent": -1.9}, "search_by_charge": {"+2": "It found no state more than 0.05 eV lower.", "+1": "It found no state more than 0.05 eV lower.", "0": "It found no state more than 0.05 eV lower."}}}, "HSE06": {"method": {"name": "HSE06 supercell at one k-point, with the atoms relaxed from where r²SCAN left them after a search in PBEsol, and corrected for its size, with r²SCAN's changes of energy in a larger supercell of 128 atoms", "program": "Our DFT code, after the semilocal runs in VASP 6.6.1, with our own scripts for the search, the relaxations and the size correction", "known_error": "As it's run here, against 9 measured levels of interstitials (all in Si or Ge), this method was 0.13 eV off on average, or 12% of the gap (28% at worst), where guessing mid-gap is 26% off. Any that it didn't find in the gap (2) count as at its edge. That missed our pass mark, since it lacked over a fifth of the levels. It gave no value for 1 more. For impurities of all sorts it missed our pass mark in Ge, since it lacked over a fifth of the levels and it often mistook the change from one guest to another: 30 levels were 24% of the gap off on average, and mostly too high. The tests of the method as it's run here weren't blind: the calculation, and our rules for which values count, were refined after results on those cases had been seen, though nothing was fitted to them."}, "values": {"host_band_gap_eV": 0.76, "stable_charges": [2, 1, 0], "further_charges_may_be_stable": true, "transition_levels": [{"charges": "+2/+1", "above_valence_band_eV": 0.47, "below_conduction_band_eV": 0.29}, {"charges": "+1/0", "above_valence_band_eV": null, "below_conduction_band_eV": null}], "capture_of_a_carrier": {"charge_before": 1, "captures": "hole", "zero_phonon_line_eV": 0.47, "relaxation_energy_eV": 0.16, "mean_phonon_energy_meV": 24, "huang_rhys_factor": 6.6, "classical_barrier_to_nonradiative_capture_eV": 0.15, "emission_peak_if_radiative_eV": 0.31, "emission_width_at_300_K_eV": 0.22}}}, "DD-RSH-CAM": {"method": {"name": "DD-RSH-CAM supercell at one k-point, with the atoms relaxed from where r²SCAN left them after a search in PBEsol, and corrected for its size, with r²SCAN's changes of energy in a larger supercell of 128 atoms", "program": "Our DFT code, after the semilocal runs in VASP 6.6.1, with our own scripts for the search, the relaxations and the size correction", "known_error": "As it's run here, against 9 measured levels of interstitials (all in Si or Ge), this method was 0.23 eV off on average, or 20% of the gap (54% at worst), and mostly too high, where guessing mid-gap is 26% off. Any that it didn't find in the gap (2) count as at its edge. That missed our pass mark, since it lacked over a fifth of the levels. It gave no value for 1 more. For impurities of all sorts it missed our pass mark in Ge, since it lacked over a fifth of the levels and it often mistook the change from one guest to another: 30 levels were 23% of the gap off on average, and mostly too high. The tests of the method as it's run here weren't blind: the calculation, and our rules for which values count, were refined after results on those cases had been seen, though nothing was fitted to them."}, "values": {"host_band_gap_eV": 0.71, "stable_charges": [2, 1, 0], "further_charges_may_be_stable": true, "transition_levels": [{"charges": "+2/+1", "above_valence_band_eV": 0.67, "below_conduction_band_eV": 0.04, "doubt": "One of its states may have a widely spread carrier, so it is less sure"}, {"charges": "+1/0", "above_valence_band_eV": null, "below_conduction_band_eV": null}]}}}, "agreement": "The functionals r²SCAN, HSE06 and DD-RSH-CAM agree that this defect can turn positive (a donor level), and that it is stable at a charge of +2, +1 and 0. A level counts here however deep it is, and needn't dope the crystal. Further charges may be stable in HSE06 and DD-RSH-CAM. The one level that can be compared is (+2/+1): r²SCAN, HSE06 and DD-RSH-CAM put it 37%, 62% and 94% of the way up their gaps, and differ by 57% of the gap. Levels that aren't settled in HSE06 and DD-RSH-CAM are left out of this comparison, and may differ more. These results aren't independent: the hybrids start from r²SCAN's structures and spins, or from each other's, and try no other charge, and r²SCAN takes HSE06's band edges.", "formation_energy_from_the_elements_in_mid_gap": {"about": "The guest comes from its element at 0 K, and any atom that it replaces returns to its own, so no compound limits their chemical potentials. The Fermi level is in the middle of HSE06's gap, and each method has its own lowest charge there. The elements have r²SCAN's structures and magnetic orders in each method, but for weak moments and moves worth under 0.05 eV, and any change that r²SCAN found in a larger supercell is added in each. Unless it's noted otherwise, the r²SCAN and rev-vdW-DF2 values are VASP's, shifted by our DFT code's difference from it on single points in r²SCAN. The HSE06 value comes from the same code and supercells as its levels, with no dispersion forces. The rev-vdW-DF2 value comes from single points in VASP on r²SCAN's structures and spins, at each charge within 0.5 eV of the lowest in r²SCAN. HSE06's and rev-vdW-DF2's formation energies haven't been checked against measurements. The charge in mid-gap is +1 in r²SCAN, +2 in HSE06, +1 in rev-vdW-DF2. HSE06's value rests on elemental Mn, and a hybrid is poorly suited to a magnetic metal.", "r²SCAN": {"program": "VASP, shifted towards our DFT code", "charge": 1, "energy_eV": 2.03}, "HSE06": {"program": "our DFT code", "charge": 2, "energy_eV": 1.61, "by_charge_with_fermi_level_at_valence_band_top_eV": {"+2": 0.85, "+1": 1.32}}, "rev-vdW-DF2": {"program": "VASP, shifted towards our DFT code", "charge": 1, "energy_eV": 2.25}, "agreement": {"on_the_sign": "they agree", "spread_eV": 0.64, "spread_as_percent_of_the_mean_size": 33}}, "explaining_quantities": {"about": "These are for the first supercell, and the charges that came out stable, except those whose energy is only an estimate. Each functional relaxes from the last one's structure, and stops once it's predicted to gain under 8 meV more (16 in r²SCAN, after its first step), so distances may be a few hundredths of an Å off its own minimum, or still the last one's. One k-point can split bonds that should be equal, by as much as 6% for a soft centre in a narrow gap, and so a splitting of that size doesn't show a real distortion. A guest's move off its site may be false too. Orbitals are Kohn–Sham ones at the supercell's one k-point, which misses the band edges, and count from that functional's own valence-band top with no correction for the cell's charge, so they aren't transition levels. The nearest atoms needn't all be bonded.", "host_band_edges_on_r²SCAN's_structure_with_the_mean_potentials_aligned": {"r²SCAN": {"valence_band_top_eV": 0.0, "conduction_band_bottom_eV": 0.39}, "HSE06": {"valence_band_top_eV": -0.14, "conduction_band_bottom_eV": 0.62}}, "host_static_permittivity_in_r²SCAN_principal_values": [17.6, 17.6, 17.6], "r²SCAN": {"moments_and_shares": "within VASP's atomic spheres", "by_charge": {"+2": {"nearest_atoms_Å": {"Ge": [2.53, 2.53, 2.58, 2.61, 2.82, 2.87, 2.87, 2.9, 2.9, 2.98]}, "largest_move_of_a_host_atom_Å": 0.11, "the_cell's_moment_μB": 5, "moment_on_the_guest_μB": 4.05, "highest_filled_orbital": {"eV": -0.24, "percent_on_the_guest": 2}, "lowest_empty_orbital": {"eV": 0.45, "percent_on_the_guest": 65}}, "+1": {"nearest_atoms_Å": {"Ge": [2.48, 2.54, 2.55, 2.56, 2.79, 2.84, 2.84, 2.91, 2.92, 2.98]}, "largest_move_of_a_host_atom_Å": 0.12, "the_cell's_moment_μB": 4, "moment_on_the_guest_μB": 3.6, "highest_filled_orbital": {"eV": 0.29, "percent_on_the_guest": 59}, "lowest_empty_orbital": {"eV": 0.77, "percent_on_the_guest": 43}}, "0": {"nearest_atoms_Å": {"Ge": [2.47, 2.47, 2.55, 2.55, 2.69, 2.86, 2.86, 2.9, 2.9, 3.02]}, "largest_move_of_a_host_atom_Å": 0.15, "the_cell's_moment_μB": 3, "moment_on_the_guest_μB": 3.27, "highest_filled_orbital": {"eV": 0.57, "percent_on_the_guest": 42}, "lowest_empty_orbital": {"eV": 0.95, "percent_on_the_guest": 8}}}}, "HSE06": {"moments_and_shares": "Hirshfeld's and Voronoi's, in our DFT code", "by_charge": {"+2": {"nearest_atoms_Å": {"Ge": [2.55, 2.55, 2.6, 2.62, 2.83, 2.87, 2.87, 2.9, 2.9, 2.96]}, "largest_move_of_a_host_atom_Å": 0.12, "the_cell's_moment_μB": 5, "moment_on_the_guest_μB": 4.22, "highest_filled_orbital": {"eV": -0.33, "percent_on_the_guest": 1}, "lowest_empty_orbital": {"eV": 1.05, "percent_on_the_guest": 25}}, "+1": {"nearest_atoms_Å": {"Ge": [2.48, 2.56, 2.56, 2.58, 2.8, 2.84, 2.84, 2.9, 2.91, 2.95]}, "largest_move_of_a_host_atom_Å": 0.13, "the_cell's_moment_μB": 4, "moment_on_the_guest_μB": 3.71, "highest_filled_orbital": {"eV": 0.27, "percent_on_the_guest": 45}, "lowest_empty_orbital": {"eV": 1.25, "percent_on_the_guest": 8}}}}, "DD-RSH-CAM": {"moments_and_shares": "Hirshfeld's and Voronoi's, in our DFT code", "by_charge": {"+2": {"nearest_atoms_Å": {"Ge": [2.57, 2.57, 2.62, 2.64, 2.84, 2.87, 2.88, 2.9, 2.9, 2.95]}, "largest_move_of_a_host_atom_Å": 0.14, "the_cell's_moment_μB": 5, "moment_on_the_guest_μB": 4.44, "highest_filled_orbital": {"eV": -0.3, "percent_on_the_guest": 1}, "lowest_empty_orbital": {"eV": 0.96, "percent_on_the_guest": 12}}, "+1": {"nearest_atoms_Å": {"Ge": [2.56, 2.59, 2.6, 2.63, 2.81, 2.87, 2.87, 2.9, 2.91, 2.94]}, "largest_move_of_a_host_atom_Å": 0.16, "the_cell's_moment_μB": 4, "moment_on_the_guest_μB": 4.32, "highest_filled_orbital": {"eV": 0.71, "percent_on_the_guest": 12}, "lowest_empty_orbital": {"eV": 1.04, "percent_on_the_guest": 11}}}}}, "structure": {"host": {"relaxed_in": "r²SCAN", "relaxed_by": "our DFT code", "origin_choice": 2, "cell": {"a": 5.676}, "sites": [["Ge", "8a", 0.125, 0.125, 0.125]], "starting_structure": "a measured one from the Crystallography Open Database"}, "defect_in_r²SCAN": {"supercell_vectors_Å": [[8.515, -8.515, 0.0], [8.515, 0.0, 8.515], [0.0, -8.515, 8.515]], "the_16_nearest_atoms_from_the_guest_by_charge_Å": {"+2": [["Ge", -1.47, 1.51, 1.4], ["Ge", 1.51, -1.47, 1.4], ["Ge", -1.45, -1.45, -1.57], ["Ge", 1.48, 1.48, -1.56], ["Ge", 0.02, 0.02, 2.82], ["Ge", 0.02, -2.87, -0.09], ["Ge", -2.87, 0.02, -0.09], ["Ge", 0.02, 2.9, -0.08], ["Ge", 2.9, 0.02, -0.08], ["Ge", 0.02, 0.02, -2.98], ["Ge", -1.42, -1.42, 4.19], ["Ge", 1.46, 1.46, 4.2], ["Ge", -1.42, -4.25, 1.36], ["Ge", -4.25, -1.42, 1.36], ["Ge", 1.46, 4.29, 1.36], ["Ge", 4.29, 1.46, 1.36]], "+1": [["Ge", 1.41, 1.41, -1.47], ["Ge", -1.46, 1.53, 1.41], ["Ge", 1.52, -1.47, 1.42], ["Ge", -1.44, -1.44, -1.56], ["Ge", 0.0, 0.0, 2.79], ["Ge", 0.01, -2.84, -0.05], ["Ge", -2.84, 0.01, -0.05], ["Ge", 2.91, 0.0, -0.05], ["Ge", 0.0, 2.92, -0.06], ["Ge", 0.0, 0.0, -2.98], ["Ge", -1.42, -1.42, 4.21], ["Ge", 1.43, 1.43, 4.21], ["Ge", -1.42, -4.25, 1.38], ["Ge", -4.25, -1.42, 1.38], ["Ge", 4.28, 1.44, 1.38], ["Ge", 1.43, -4.25, -1.48]], "0": [["Ge", -1.38, -1.38, -1.51], ["Ge", 1.4, 1.39, -1.49], ["Ge", 1.54, -1.5, 1.38], ["Ge", -1.5, 1.54, 1.38], ["Ge", 0.02, 0.02, 2.69], ["Ge", 0.05, -2.86, -0.09], ["Ge", -2.86, 0.06, -0.09], ["Ge", 2.9, -0.02, -0.09], ["Ge", -0.01, 2.9, -0.09], ["Ge", 0.02, 0.02, -3.02], ["Ge", -1.39, -1.39, 4.16], ["Ge", 1.43, 1.43, 4.16], ["Ge", -4.24, -1.4, 1.34], ["Ge", -1.4, -4.24, 1.34], ["Ge", 4.27, 1.44, 1.34], ["Ge", 1.44, 4.27, 1.34]]}}}, "notes": {"on all the methods": ["Charges from +3 to −3 were calculated, in a supercell of 54 atoms whose images lie 12.0 Å apart. There, at one mean-value k-point, away from Γ, VASP relaxed 48 defect structures with PBEsol, and then, with r²SCAN, the best at each charge that the defect held. A relaxation stops, often at its first step in the second functional, once it is predicted to gain under 4 meV more in the first or 8 meV in the second (16 after its first step), and that gain is counted. One that runs out of steps may have up to 50 meV left. The size correction (after Kumagai and Oba) uses a static permittivity of 17.6. Across a direct gap of only 0.35 eV that permittivity may be too large, and so the correction too small. Of the structures in PBEsol, 20 began from random places, at charges of +2, +1 and 0. Where PBEsol left other forms near the best there, the lowest few were relaxed in r²SCAN too. Last, one in PBEsol began from the best structure of a nearby charge. That stage found no clearly lower state that is counted. Since the first supercell's size can decide between close structures, two more of them, at a charge of 0, were relaxed in r²SCAN in a larger one too. No clearly lower state came of that.", "Only its likeliest places and some random ones were calculated, so a lower one may have been missed.", "A guest that takes a host atom's site, and leaves that atom between the others, can count as this defect too, but the search often misses such forms. The values aren't compared with those of the two as separate defects, which may cost less.", "Only the nearest neighbours are listed, so longer bonds may be left out.", "Every value leaves out spin–orbit coupling, which in r²SCAN narrows the host's gap by 0.09 eV (26%).", "The host was relaxed with its symmetry kept. On a coarser k-mesh that both codes took, VASP's gap with the supercell's PAW files differs from our DFT code's in HSE06 by −0.033 eV (−4.3%), and in DD-RSH-CAM by −0.028 eV (−4.0%).", "DD-RSH-CAM's share of exact exchange comes from the electronic permittivity in r²SCAN, and wasn't made self-consistent. Fitted to the screening in the random-phase approximation on r²SCAN's bands, its inverse range is 1.20 Å⁻¹.", "On r²SCAN's lattice Ge's conduction-band bottom lies at Γ in r²SCAN, and in HSE06 the valleys at Γ and L are level to within 0.01 eV. A shallow donor's estimate takes the mass at Γ, which is much lighter, so it is too shallow.", "The search can still miss a lower structure. In 91 settled defects of a random sample, twelve further random starting structures at each charge that they held lowered the least energy at some Fermi level by over 0.1 eV in 11, in r²SCAN's first supercell. The median of those falls was 0.4 eV (17% of the gap), and the largest 1.9 eV. Counting unstable charges too, 27 of 424 states fell by over 0.1 eV. This record's values include no such further random structures.", "These energies rest on one k-point, even in the larger supercell. ", "To scale any error here, 0.1 eV is 13% of this crystal's gap in HSE06. The tests and other runs of ours that the methods' notes cite mostly used earlier builds of the programs."], "on r²SCAN": ["Aligned by the mean electrostatic potential, HSE06's valence-band top lies 0.14 eV below r²SCAN's, and its conduction-band bottom 0.23 eV above r²SCAN's, whose gap is 0.39 eV with the supercell's settings. Unless it is said below, a deep level stays put while those edges move, so its depth changes by that edge's shift.", "With r²SCAN, VASP also relaxed the states that are stable or nearly so in a larger supercell, of 128 atoms whose images lie 16.1 Å apart, and corrected them likewise. That changed their energies by −0.03 eV at +2, +0.02 eV at +1 and +0.01 eV at 0. Relaxations with four k-points were also run there, but one of them didn't finish, moved the far atoms too or let a carrier into a band, so these energies are the one k-point's. The results include those changes, while the structures and the relaxation that follows a capture are the first cell's. Any other charge takes the change of the nearest one that was repeated. Counting from the valence-band top, the first cell alone gave (+2/+1) at 0.24 eV; (+1/0) at 0.72 eV.", "At a charge of +2, with five unpaired electrons and 90% of the atoms' spin on one Mn, it has 10 Ge at 2.53 to 2.98 Å. At a charge of +1, with four unpaired electrons and 92% of the atoms' spin on one Mn, it has 10 Ge at 2.48 to 2.98 Å. At a charge of 0, with three unpaired electrons and 92% of the atoms' spin on one Mn, it has 9 Ge at 2.47 to 2.90 Å.", "From its element at 0 K, whatever else that would form, it costs 0.45 eV less.", "At a charge of +2 the defect can capture an electron from the conduction-band bottom, which frees 0.48 eV. The atoms then move, by 1.7 amu^½ Å in mass-weighted distance, and give 0.08 eV to phonons, so the emission peaks at 0.40 eV. By the forces that set off that motion, the phonons' mean energy is 23 meV, and so the Huang–Rhys factor is 3.6. That makes the band 0.10 eV wide at half its height in the cold, and 0.16 eV at 300 K. The two states' parabolas cross 0.48 eV up, which is the classical barrier to capture without light. Any error in HSE06's gap passes into these energies. Stiff modes rule the phonons' mean energy, so the Huang–Rhys factor is a lower bound. This isn't the light of a transition within Mn's own d or f shells, which wasn't calculated. In our tests of an earlier version of this method in GaN, emission peaks were 0.15 to 0.9 eV too low, or 4 to 26% of its gap. This capture's relaxation rests on one k-point in the first supercell, and has no usable check on more. ", "Where Mn has a partly filled d or f shell, its levels are less sure, since r²SCAN misplaces such a shell. That near the valence-band top, and at so high a charge, (+2/+1) may not lie in the gap at all, given the error of the correction for the cell's size.", "With the Fermi level at the valence-band top, the formation energy is 5.92 eV at a charge of −2 and 7.20 eV at −3. By these runs those charges are never stable, and in a larger cell the defect may not keep them.", "No formation energy is given at a charge of +3, where the spin that lay lowest in PBEsol had some of its charge in a band, so that the one that was kept may be an excited state.", "At a charge of −1, where it isn't stable, the last carriers may be the band's own, which only so small a cell holds near the defect.", "The chemical potentials rest on energies at 0 K in r²SCAN, by our DFT code, of the elements, the host and any competing phases, each relaxed within its symmetry and searched for lower magnetic states in small cells. Those phases were picked from lists of known and predicted crystals by earlier calculations and learned potentials' estimates, so one may have been missed. Unmeasured cells that seem to be only the host with a little of the guest weren't counted."], "on HSE06": ["Our DFT code then relaxed the perfect cell and eight of the defect's structures in HSE06, on the same lattice. The perfect cell's atoms hardly moved. The valence-band top is the perfect cell's highest level, moved by HSE06's step from its k-point to the true top, and the gap of 0.8 eV is HSE06's by our DFT code.", "At each structure's end our DFT code searched for a lower electronic state, with the net spin free. The atoms were held in that search, so it can miss a state that is lower only once they have moved. At a charge of −1 the state that counts is that search's, with four unpaired electrons, and lies 0.09 eV below the state with two unpaired electrons from which the search began, which is part of its gain on relaxing. At a charge of −2 it found a state 0.07 eV lower, with a net moment of 3.0 μB, which isn't counted, since a carrier is in a band or a wide orbital there, which gains too much by exchange with itself in so small a cell.", "With r²SCAN, VASP also relaxed the states that are stable or nearly so in a larger supercell, of 128 atoms whose images lie 16.1 Å apart, and corrected them likewise. That changed their energies by −0.03 eV at +2, +0.02 eV at +1 and +0.01 eV at 0. Relaxations with four k-points were also run there, but one of them didn't finish, moved the far atoms too or let a carrier into a band, so these energies are the one k-point's. HSE06 wasn't run in that cell, and its energies at those charges are given the same changes. Any other charge takes the change of the nearest one that was repeated.", "As the Fermi level rises through the gap, the defect's charge goes from +2 to +1, then 0. (+2/+1) lies 0.47 eV above the valence-band top and 0.29 eV below the conduction-band bottom. (+1/0) isn't settled: at a charge of 0, a further electron may well be held like the one before it, but this method can't show by how much. It isn't known whether the defect can turn negative.", "Counting from the valence-band top, the study from r²SCAN's energies, in the same gap, has (+2/+1) at 0.28 eV; (+1/0) at 0.71 eV.", "At a charge of +2, with five unpaired electrons and 84% of the atoms' spin on one Mn, it has 10 Ge at 2.55 to 2.96 Å. At a charge of +1, with four unpaired electrons and 90% of the atoms' spin on one Mn, it has 10 Ge at 2.48 to 2.95 Å.", "In HSE06 some of the charge is in a band at a charge of +3, so that state is left out.", "The defect's own relaxation in HSE06 gained 0.01 eV at +2, 0.01 eV at +1, 0.01 eV at 0, 0.14 eV at −1, 0.05 eV at −2 and 0.04 eV at −3.", "At a charge of +1 the defect can capture a hole from the valence-band top, which frees 0.47 eV. The atoms then move, by 1.7 amu^½ Å in mass-weighted distance, and give 0.16 eV to phonons, so the emission peaks at 0.31 eV. Of that relaxation, 0.05 eV is the correction for the cell's size. The motion and its forces are only those within the cell. By the forces that set off that motion, the phonons' mean energy is 24 meV, and so the Huang–Rhys factor is 6.6. That makes the band 0.15 eV wide at half its height in the cold, and 0.22 eV at 300 K. The two states' parabolas cross 0.15 eV up, which is the classical barrier to capture without light. Any error in HSE06's gap passes into these energies. Stiff modes rule the phonons' mean energy, so the Huang–Rhys factor is a lower bound. This isn't the light of a transition within Mn's own d or f shells, which wasn't calculated. This hybrid's light, as it's calculated here, wasn't checked against measurement. This capture's relaxation rests on one k-point in the first supercell, and has no usable check on more. ", "Where Mn has a partly filled d or f shell, its levels are less sure, since its starting structures and spins come from semilocal functionals, and a hybrid too can misplace such a shell.", "These further numbers aren't settled. By HSE06's own states, at +3, +2, +1, 0, −1, −2 and −3, (+1/0) lies 0.19 eV inside the conduction band."], "on DD-RSH-CAM": ["Our DFT code then relaxed the perfect cell and eight of the defect's structures in DD-RSH-CAM, on the same lattice. The perfect cell's atoms hardly moved. The valence-band top is the perfect cell's highest level, moved by DD-RSH-CAM's step from its k-point to the true top, and the gap of 0.7 eV is DD-RSH-CAM's by our DFT code. DD-RSH-CAM's share of exact exchange falls from 100% at short range to 6% at long range, which is the inverse of the crystal's electronic permittivity, and is half way between at 0.4 Å.", "A carrier is widely spread in the hybrid. Such an electron's level is less sure, and for interstitial 3d metals in Si has come out too shallow.", "At each structure's end our DFT code searched for a lower electronic state, with the net spin free. The atoms were held in that search, so it can miss a state that is lower only once they have moved. At a charge of 0 it found a state 0.06 eV lower, with a net moment of 5.0 μB, which isn't counted, since a carrier is in a band or a wide orbital there, which gains too much by exchange with itself in so small a cell. At a charge of −1 it found a state 0.17 eV lower, with a net moment of 4.0 μB, which isn't counted, since a carrier is in a band or a wide orbital there, which gains too much by exchange with itself in so small a cell. At a charge of −2 it found a state 0.17 eV lower, with a net moment of 3.0 μB, which isn't counted, since a carrier is in a band or a wide orbital there, which gains too much by exchange with itself in so small a cell. At a charge of −3 the state that counts is that search's, with four unpaired electrons, and lies 0.34 eV below the state with two unpaired electrons from which the search began, which is part of its gain on relaxing.", "With r²SCAN, VASP also relaxed the states that are stable or nearly so in a larger supercell, of 128 atoms whose images lie 16.1 Å apart, and corrected them likewise. That changed their energies by −0.03 eV at +2, +0.02 eV at +1 and +0.01 eV at 0. Relaxations with four k-points were also run there, but one of them didn't finish, moved the far atoms too or let a carrier into a band, so these energies are the one k-point's. DD-RSH-CAM wasn't run in that cell, and its energies at those charges are given the same changes. Any other charge takes the change of the nearest one that was repeated.", "As the Fermi level rises through the gap, the defect's charge goes from +2 to +1, then 0. (+2/+1) lies 0.67 eV above the valence-band top and 0.04 eV below the conduction-band bottom. (+1/0) isn't settled: at a charge of 0, a further electron may well be held like the one before it, but this method can't show by how much. It isn't known whether the defect can turn negative.", "Counting from the valence-band top, the study from r²SCAN's energies, in HSE06's gap of 0.8 eV, has (+2/+1) at 0.28 eV; (+1/0) at 0.71 eV. That puts (+2/+1) 0.48 eV and (+1/0) 0.04 eV below HSE06's conduction-band bottom.", "At a charge of +2, with five unpaired electrons and 89% of the atoms' spin on one Mn, it has 10 Ge at 2.57 to 2.95 Å. At a charge of +1, with four unpaired electrons and 91% of the atoms' spin on one Mn, it has 10 Ge at 2.56 to 2.94 Å.", "In DD-RSH-CAM some of the charge is in a band at a charge of +3, so that state is left out.", "The defect's own relaxation in DD-RSH-CAM gained 0.04 eV at +2, 0.11 eV at +1, 0.13 eV at 0, 0.21 eV at −1, 0.30 eV at −2 and 0.55 eV at −3. At a charge of +1 a carrier has a wide orbital, which in so small a cell gains up to 0.10 eV too much by exchange with itself, so it may be bound that much less.", "Where Mn has a partly filled d or f shell, its levels are less sure, since its starting structures and spins come from semilocal functionals, and a hybrid too can misplace such a shell.", "These further numbers aren't settled. By DD-RSH-CAM's own states, at +3, +2, +1, 0, −1, −2 and −3, (+1/0) lies 0.22 eV inside the conduction band. The energy of so spread an electron depends on the cell. At its one k-point, the perfect crystal's lowest empty level lies 0.61 eV above the conduction-band bottom, and the electron gains up to 0.10 eV by exchange with itself."]}, "run_times": ["HSE06 single point, with a search for lower states, in our DFT code, 2 runs (54 to 55 atoms): 13 to 15 s each on one H200.", "HSE06 relaxation, with a search for lower states, in our DFT code, 2 runs (54 to 55 atoms): 12 to 19 s each on one H100.", "HSE06 band edges of the host in our DFT code (2 atoms): 5 s on 16 vCPUs (AMD EPYC).", "HSE06 relaxation, with a search for lower states, in our DFT code, 7 runs (55 atoms): 19 to 37 s each on one H200.", "DD-RSH-CAM single point, with a search for lower states, in our DFT code (54 atoms): 23 s on one H100.", "DD-RSH-CAM relaxation, with a search for lower states, in our DFT code, 9 runs (54 to 55 atoms): 14 to 51 s each on one H200.", "DD-RSH-CAM band edges of the host in our DFT code (2 atoms): 5 s on 16 vCPUs (AMD EPYC).", "DD-RSH-CAM relaxation, with a search for lower states, in our DFT code (55 atoms): 46 s on one H100.", "HSE06 single point of a reference in our DFT code (29 atoms): 716 s on 8 vCPUs (AMD EPYC).", "r²SCAN single point, with a search for lower states, in our DFT code, 4 runs (54 to 55 atoms): 45 to 182 s each on 8 vCPUs (AMD EPYC, Intel Xeon).", "r²SCAN single point of a reference in our DFT code (29 atoms): 75 s on 8 vCPUs (AMD EPYC)."]}